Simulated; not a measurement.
{"subject": "Diffusion of one Re adatom on Pd(100)", "series": ["Adatoms on Pd(100), in which the adatom changes", "Re adatoms on metals' fcc (100) faces, in which the substrate's metal changes"], "substrate": "The cell has Pd₈₀ and one adatom, in 10.96 × 10.96 Å at 90°, and is 23.2 Å high. It was cut from the fcc crystal (a = 3.875 Å in PBEsol), with close-packed rows along x, and its lowest 32 atoms are held. The clean slab was relaxed in each semilocal method, also from one random shake, which found nothing lower by over 0.02 eV. No other reconstruction was tried, whatever the real face does.", "method": {"PBEsol": "Plane-wave PAW in the DFT code, with a cutoff of 420 eV (the middle of a smooth one), 3 × 3 k-points centred on Γ, Gaussian smearing of 0.15 eV extrapolated to zero, and a dipole correction. Spin is collinear, with a free moment. Each site and saddle is converged to 0.03 eV/Å on DFT's own forces, and each saddle's DFT curvature along its path is negative or nearly zero, unless a doubt says otherwise. Forces had an SCF tolerance of 1e-6 eV an atom, which is looser than the default. Each energy had the default, and the program's search for lower electronic states. In a magnetic slab that search keeps the order of the slab's moments.", "r²SCAN+rVV10": "Converged in the same way at its own lattice constant (+0.4%), with a cutoff of 450 eV. Its points began at PBEsol's, and it had no search of its own for other sites or paths.", "RPBE": "Converged in the same way at its own lattice constant (+2.7%), with a cutoff of 420 eV. PBEsol's points didn't give its barriers, so it had a search of its own, from those paths.", "search": "The learned potential PET-MAD-S v1.6.0 and then PET-OMat-S v1.0.0, corrected to this case's 37 PBEsol points, proposed the structures. From 5 unlike places it found 0 sites and traced 0 paths between sites. Exchange with the surface's atoms isn't covered. Every energy here is DFT's, but which sites a saddle joins, and the stability of each point in other directions, rest on that corrected potential.", "left_out": "The energies have no zero-point or thermal part, and no spin–orbit coupling. The cell is neutral, and the surface has no defects but those named."}, "known_errors": ["Against 87 measured barriers on flat faces, mostly of metals, r²SCAN+rVV10's median error is 26% (0.08 eV), more often too high than too low, which misses our mark of 20%. Between cases that share an adatom or a substrate and differ by over 0.1 eV, it has the right order in 169 of 186 pairs, with a mean error of 47% of the mean difference. The measurements have errors too, and those of different laboratories sometimes differ severalfold. On the 67 that all three have, the median errors are 25% in r²SCAN+rVV10, 26% in PBEsol and 19% in RPBE.", "Against 26 measured adsorption energies of metal atoms, nearly all on metals, r²SCAN+rVV10's median error is 26% (0.53 eV; always guessing the measured median gives 15%), and it binds too strongly in 21. That misses our mark of 10%.", "A harder search from other starts, begun on another potential, was made for 24 random cases of this sort. It changed none of 31 barriers by over 0.03 eV, and 2 more had a value in only one of the searches. Rearranged structures are only met by chance, and it met one over 0.1 eV below the usual search's lowest in 1 of those cases. In one its lowest site was 1.6 eV (20%) higher.", "In 15 random cases on flat metals, two more layers with a finer k-mesh and more vacuum changed barriers by a mean of 0.01 eV (2% of their mean size) and at most 0.03 eV, and adsorption energies by a mean of 0.04 eV (1% or less of their mean size) and at most 0.14 eV. In 1 case the larger cell gave no barrier. In one more the two cells' lowest sites were unlike structures, 2.8 eV apart.", "In 11 random cases on flat metals, a wider cell changed barriers by a mean of 0.01 eV (3% of their mean size) and at most 0.07 eV, and adsorption energies by a mean of 0.04 eV (1% of their mean size) and at most 0.11 eV. In one more the two cells' lowest sites were unlike structures, 1.1 eV apart."], "meanings": "An adsorption energy is from the clean slab and the free atom, and is negative where the atom binds. A barrier for hopping is the highest saddle on the lowest route that was found from the adatom's lowest site to a copy of it, less that site's energy. A structure counts as rearranged, and not as a site, if an atom of the slab has left its place, or if the adatom lies over 2 Å below where it would touch the slab from above (by covalent radii).", "doubts": ["Some of these results are doubtful; see the notes after them."], "energies_eV": {"adsorption energy in the rearranged structure": {"PBEsol": -8.059, "r²SCAN+rVV10": -6.991}}, "not_found": ["PBEsol has no barrier for hopping in the easiest direction, as the starts that were followed sank or reacted on the learned potential. That is no proof that DFT has no site on the surface.", "RPBE has no barrier for hopping in the easiest direction, as the starts that were followed sank or reacted on the learned potential. That is no proof that DFT has no site on the surface."], "agreement_between_methods": ["They agree on the sign of each energy that more than one of them gives."], "sites_and_saddles_in_PBEsol": {"rearranged structure": {"nearest_neighbours_A": "1 Pd at 2.43, 1 Pd at 2.51, 2 Pd at 2.55, 2 Pd at 2.58, 1 Pd at 2.59, 2 Pd at 2.70", "height_over_the_clean_slab's_outermost_atom_A": -0.24, "most_displaced_atom_of_the_slab": "Pd, by 2.28 Å, with its neighbours 1 Re at 2.43, 2 Pd at 2.63 Å", "adatom's_Bader_charge_e": 0.78, "adatom's_Hirshfeld_moment_muB": 0.0, "change_in_the_work_function_eV": -0.27, "atoms_around_the_adatom_A": "Re 0.00 0.00 0.00; Pd -1.03 -1.03 1.95; Pd -1.33 -1.33 -1.65; Pd -1.32 1.40 -1.68; Pd 1.40 -1.32 -1.68; Pd 0.03 2.55 0.33; Pd 2.55 0.03 0.33; Pd 1.40 1.40 -1.67; Pd -2.68 0.12 0.26; Pd 0.12 -2.68 0.26; Pd 0.03 0.03 -3.63; Pd -2.67 -2.67 0.33; Pd -2.72 2.82 0.27; Pd 2.82 -2.72 0.27; Pd 2.78 2.78 0.29"}}, "clean_surface": {"work_function_eV": {"PBEsol": 5.24, "r²SCAN+rVV10": 5.14, "RPBE": 4.89}, "top_layer's_d_band_centre_from_the_Fermi_level_eV": {"PBEsol": {"Pd": -1.73}}, "largest_Hirshfeld_moment_of_an_atom_muB": {"PBEsol": 0.0, "r²SCAN+rVV10": 0.47, "RPBE": 0.32}}, "free_atom": {"moment_muB": {"PBEsol": 5.0, "r²SCAN+rVV10": 5.0, "RPBE": 5.0}}, "notes_on_the_results": {"doubts": ["For the rearranged structure, the program warned in RPBE that it couldn't confirm the electronic state as the lowest.", "The clean slab is magnetic in r²SCAN+rVV10 (up to 0.47 μB on an atom) and RPBE (up to 0.32 μB on an atom), but not in PBEsol. That magnetism may be an error of the functional, which its values then carry."]}, "run_times": ["r²SCAN+rVV10 relaxation of a bulk metal in the DFT code (1 atoms): 9 s on 8 vCPUs (AMD EPYC).", "r²SCAN+rVV10 relaxation of a clean slab (80 atoms): 1,175 s on 16 vCPUs (AMD EPYC).", "PBEsol relaxation of a bulk metal in the DFT code (1 atoms): 7 s on 8 vCPUs (AMD EPYC).", "PBEsol relaxation of a clean slab, 2 runs (80 atoms): 53 to 284 s each on 16 vCPUs (AMD EPYC).", "search for sites and paths on the learned potential PET-MAD-S v1.6.0 (81 atoms): 262 s on 8 vCPUs (AMD EPYC).", "PBEsol single points that steer the search in the DFT code, 4 runs (81 atoms): 14 to 18 s each on one H100.", "search for sites and paths on the learned potential PET-OMat-S v1.0.0, corrected to the DFT points so far, 5 runs (81 atoms): 59 to 188 s each on 8 vCPUs (AMD EPYC, Intel Xeon).", "PBEsol points that settle a minimum, and its search for lower states, in the DFT code, 3 runs (81 atoms): 50 to 132 s each on one H100.", "PBEsol points that settle a saddle, and its search for lower states, in the DFT code, 2 runs (81 atoms): 40 to 55 s each on one H100.", "PBEsol single point of a clean slab, with the search for lower states, in the DFT code (80 atoms): 264 s on 16 vCPUs (AMD EPYC).", "PBEsol states of a free atom in the DFT code (1 atoms): 11 s on 8 vCPUs (AMD EPYC).", "r²SCAN+rVV10 single point of a clean slab, with the search for lower states, in the DFT code (80 atoms): 378 s on 16 vCPUs (AMD EPYC).", "r²SCAN+rVV10 states of a free atom in the DFT code (1 atoms): 34 s on 8 vCPUs (AMD EPYC).", "r²SCAN+rVV10 points that settle a minimum, and its search for lower states, in the DFT code (81 atoms): 108 s on one H100.", "RPBE relaxation of a bulk metal in the DFT code (1 atoms): 12 s on 8 vCPUs (AMD EPYC).", "RPBE relaxation of a clean slab, 2 runs (80 atoms): 61 to 484 s each on 16 vCPUs (AMD EPYC).", "RPBE single point of a clean slab, with the search for lower states, in the DFT code (80 atoms): 442 s on 16 vCPUs (AMD EPYC).", "RPBE states of a free atom in the DFT code (1 atoms): 10 s on 8 vCPUs (AMD EPYC).", "RPBE points that settle a minimum, and its search for lower states, in the DFT code, 2 runs (81 atoms): 53 to 102 s each on one H100.", "RPBE single points that steer the search in the DFT code (81 atoms): 20 s on one H100."]}